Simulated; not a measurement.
{"material": "amorphous Ba₀.₉Sc₀.₁O₁.₀₅ on 4H-SiC", "family": "amorphous insulators on GaN and silicon carbide", "design": {"channel": "4H-SiC", "host": "Ba", "guest": "Sc", "share": 0.1, "nitrogen": 0}, "what": "one periodic stack of amorphous Ba₀.₉Sc₀.₁O₁.₀₅ and 4H-SiC(0001), with two interfaces", "formula": "Ba37Sc4C120H24O55Si120", "method": "Quenched from the melt with the learned potential PET-MAD, and partly relaxed in r²SCAN with the channel's inner planes held. The barriers use this stack's line-up, HSE06 edges for the channel, and dielectric-dependent PBE0 edges for the vibrating glass. The channel is two mirrored halves, whose backs are capped with hydrogen and face each other across a gap.", "check_against_measurements": {"summary": "Barriers for holes were compared with 18 photoemission values from three groups, mostly of simple oxides on GaN. A change of insulator within one group's values was 0.63 eV off, against 1.03 eV for predicting no change, but among the metal oxides alone it was hardly better than predicting no change. Barriers for electrons failed the same check (1.6 eV off, no better than no change), and oxynitrides, the interface's own dipole and the other properties are unchecked.", "properties": {"barrier for holes": {"bar": "missed, with an error in a change of 0.63 eV, where 0.5 was allowed and predicting no change gives 1.03", "least_change_taken_as_resolved": "0.65 eV"}}, "failed": {"barrier for electrons": "an error in a change of 1.63 eV, against a bar of 0.50 and 1.60 for predicting no change"}}, "known_limit": "Against 12 measured cases on GaN and SiC, ten of this method's conduction edges were within about 0.8 eV, as often high as low. MgO's was about 3 eV too low, and that of an oxide of Al and Ti 1.5 eV too high. So a change in the barrier for electrons between insulators was no better than predicting none.", "caveats": ["By our own rule, a cell is partly crystallised if its cations' strongest Bragg peak is over half a perfect crystal's. Glassy ones have 0.15 to 0.4 of it, and some lie between.", "The hybrid's gaps of these glasses can miss those of real films by about 2 eV either way. Silica's is 9.9 eV against a measured 8.9 (Afanas'ev and Stesmans, 2000), and MgO's barriers on GaN are 2.3 eV for holes and 0.1 for electrons, against a measured 1.2 and 2.8 (Supardan and colleagues, 2019)."], "quench_ps": 13.8, "partly_crystallised": false, "strongest_bragg_peak_of_the_cations": 0.278, "barriers_ev": {"electrons": -1.17, "holes": 1.787}, "r2scan_gap_at_one_k_point_ev": 1.164, "largest_force_left_ev_angstrom": 0.114, "structure_from_learned_potential": {"lattice_angstrom": [[9.228, 5.328, 0.0], [-9.228, 5.328, 0.0], [0.0, 0.0, 53.043]], "sites_fractional": [["Si", 0.0015, 0.501, 0.5058], ["Si", 0.1641, 0.8351, 0.5184], ["Si", 0.0024, 0.0067, 0.5181], ["Si", 0.169, 0.3436, 0.517], ["Si", 0.3378, 0.6684, 0.519], ["Si", 0.3342, 0.1697, 0.5179], ["Si", 0.5033, 0.5026, 0.5181], ["Si", 0.6675, 0.8341, 0.5179], ["Si", 0.4945, 0.9986, 0.5173], ["Si", 0.67, 0.3303, 0.5178], ["Si", 0.8351, 0.666, 0.5178], ["Si", 0.836, 0.1706, 0.5176], ["C", 0.1699, 0.6697, 0.5057], ["C", 0.3294, 0.0006, 0.5051], ["C", 0.1692, 0.1734, 0.5057], ["C", 0.3379, 0.5047, 0.5051], ["C", 0.4997, 0.834, 0.5055], ["C", 0.5033, 0.3348, 0.5061], ["C", 0.6694, 0.6675, 0.5054], ["C", 0.8342, 0.0025, 0.5056], ["C", 0.6658, 0.1643, 0.5052], ["C", 0.8331, 0.4999, 0.504], ["C", 0.9998, 0.8354, 0.5058], ["C", 0.0003, 0.3334, 0.5031], ["Si", 0.1694, 0.6692, 0.4687], ["Si", 0.3323, 0.0006, 0.4697], ["Si", 0.1675, 0.1678, 0.4699], ["Si", 0.3352, 0.5012, 0.4697], ["Si", 0.5004, 0.8332, 0.4699], ["Si", 0.5, 0.3331, 0.47], ["Si", 0.6671, 0.6672, 0.4698], ["Si", 0.8329, 0.9999, 0.4699], ["Si", 0.6658, 0.1653, 0.4697], ["Si", 0.8313, 0.4998, 0.4682], ["Si", 0.9999, 0.8346, 0.47], ["Si", 0.9997, 0.3313, 0.4679], ["C", 0.1667, 0.5, 0.4574], ["C", 0.3333, 0.8333, 0.4574], ["C", 0.1667, 1.0, 0.4574], ["C", 0.3333, 0.3333, 0.4574], ["C", 0.5, 0.6667, 0.4574], ["C", 0.5, 0.1667, 0.4574], ["C", 0.6667, 0.5, 0.4574], ["C", 0.8333, 0.8333, 0.4574], ["C", 0.6667, 1.0, 0.4574], ["C", 0.8333, 0.3333, 0.4574], ["C", 0.0, 0.6667, 0.4574], ["C", 0.0, 0.1667, 0.4574], ["Si", 0.1667, 0.5, 0.4217], ["Si", 0.3333, 0.8333, 0.4217], ["Si", 0.1667, 1.0, 0.4217], ["Si", 0.3333, 0.3333, 0.4217], ["Si", 0.5, 0.6667, 0.4217], ["Si", 0.5, 0.1667, 0.4217], ["Si", 0.6667, 0.5, 0.4217], ["Si", 0.8333, 0.8333, 0.4217], ["Si", 0.6667, 1.0, 0.4217], ["Si", 0.8333, 0.3333, 0.4217], ["Si", 0.0, 0.6667, 0.4217], ["Si", 0.0, 0.1667, 0.4217], ["C", 0.1667, 0.6667, 0.4098], ["C", 0.3333, 0.0, 0.4098], ["C", 0.1667, 0.1667, 0.4098], ["C", 0.3333, 0.5, 0.4098], ["C", 0.5, 0.8333, 0.4098], ["C", 0.5, 0.3333, 0.4098], ["C", 0.6667, 0.6667, 0.4098], ["C", 0.8333, 0.0, 0.4098], ["C", 0.6667, 0.1667, 0.4098], ["C", 0.8333, 0.5, 0.4098], ["C", 0.0, 0.8333, 0.4098], ["C", 0.0, 0.3333, 0.4098], ["Si", 0.1667, 0.6667, 0.3742], ["Si", 0.3333, 0.0, 0.3742], ["Si", 0.1667, 0.1667, 0.3742], ["Si", 0.3333, 0.5, 0.3742], ["Si", 0.5, 0.8333, 0.3742], ["Si", 0.5, 0.3333, 0.3742], ["Si", 0.6667, 0.6667, 0.3742], ["Si", 0.8333, 0.0, 0.3742], ["Si", 0.6667, 0.1667, 0.3742], ["Si", 0.8333, 0.5, 0.3742], ["Si", 0.0, 0.8333, 0.3742], ["Si", 0.0, 0.3333, 0.3742], ["C", 1.0, 0.5, 0.3625], ["C", 0.1667, 0.8333, 0.3625], ["C", 0.0, 0.0, 0.3625], ["C", 0.1667, 0.3333, 0.3625], ["C", 0.3333, 0.6667, 0.3625], ["C", 0.3333, 0.1667, 0.3625], ["C", 0.5, 0.5, 0.3625], ["C", 0.6667, 0.8333, 0.3625], ["C", 0.5, 1.0, 0.3625], ["C", 0.6667, 0.3333, 0.3625], ["C", 0.8333, 0.6667, 0.3625], ["C", 0.8333, 0.1667, 0.3625], ["Si", 1.0, 0.5, 0.3268], ["Si", 0.1667, 0.8333, 0.3268], ["Si", 0.0, 0.0, 0.3268], ["Si", 0.1667, 0.3333, 0.3268], ["Si", 0.3333, 0.6667, 0.3268], ["Si", 0.3333, 0.1667, 0.3268], ["Si", 0.5, 0.5, 0.3268], ["Si", 0.6667, 0.8333, 0.3268], ["Si", 0.5, 1.0, 0.3268], ["Si", 0.6667, 0.3333, 0.3268], ["Si", 0.8333, 0.6667, 0.3268], ["Si", 0.8333, 0.1667, 0.3268], ["C", 0.1667, 0.6667, 0.3149], ["C", 0.3333, 0.0, 0.3149], ["C", 0.1667, 0.1667, 0.3149], ["C", 0.3333, 0.5, 0.3149], ["C", 0.5, 0.8333, 0.3149], ["C", 0.5, 0.3333, 0.3149], ["C", 0.6667, 0.6667, 0.3149], ["C", 0.8333, 0.0, 0.3149], ["C", 0.6667, 0.1667, 0.3149], ["C", 0.8333, 0.5, 0.3149], ["C", 0.0, 0.8333, 0.3149], ["C", 0.0, 0.3333, 0.3149], ["H", 0.1667, 0.6667, 0.2947], ["H", 0.3333, 0.0, 0.2947], ["H", 0.1667, 0.1667, 0.2947], ["H", 0.3333, 0.5, 0.2947], ["H", 0.5, 0.8333, 0.2947], ["H", 0.5, 0.3333, 0.2947], ["H", 0.6667, 0.6667, 0.2947], ["H", 0.8333, 0.0, 0.2947], ["H", 0.6667, 0.1667, 0.2947], ["H", 0.8333, 0.5, 0.2947], ["H", 0.0, 0.8333, 0.2947], ["H", 0.0, 0.3333, 0.2947], ["Si", 0.0006, 0.4979, 0.9987], ["Si", 0.1627, 0.8367, 0.9976], ["Si", 0.0026, 0.0073, 0.9981], ["Si", 0.168, 0.3365, 0.999], ["Si", 0.336, 0.6744, 0.9984], ["Si", 0.3373, 0.1759, 0.9983], ["Si", 0.5007, 0.5059, 0.0082], ["Si", 0.6673, 0.8369, 0.9972], ["Si", 0.4958, 0.0044, 0.9968], ["Si", 0.6691, 0.3357, 0.0098], ["Si", 0.8232, 0.6557, 0.999], ["Si", 0.8334, 0.1679, 0.9981], ["C", 0.166, 0.669, 0.0106], ["C", 0.3318, 0.0047, 0.0104], ["C", 0.1702, 0.1712, 0.0113], ["C", 0.3334, 0.5044, 0.0121], ["C", 0.5024, 0.8402, 0.0104], ["C", 0.5021, 0.3383, 0.0132], ["C", 0.6676, 0.6715, 0.0123], ["C", 0.8329, 0.0019, 0.0107], ["C", 0.6646, 0.1663, 0.0116], ["C", 0.8367, 0.5014, 0.0131], ["C", 0.9926, 0.8309, 0.01], ["C", 0.9999, 0.333, 0.0114], ["Si", 0.167, 0.6677, 0.0465], ["Si", 0.332, 0.9997, 0.0463], ["Si", 0.1663, 0.1663, 0.0468], ["Si", 0.3323, 0.501, 0.0481], ["Si", 0.5002, 0.8353, 0.0463], ["Si", 0.499, 0.3329, 0.0493], ["Si", 0.6681, 0.6696, 0.0482], ["Si", 0.8336, 0.0006, 0.0465], ["Si", 0.6664, 0.1647, 0.0479], ["Si", 0.836, 0.5018, 0.0486], ["Si", 0.9989, 0.8333, 0.0463], ["Si", 0.0001, 0.3326, 0.0468], ["C", 0.1667, 0.5, 0.0592], ["C", 0.3333, 0.8333, 0.0592], ["C", 0.1667, 1.0, 0.0592], ["C", 0.3333, 0.3333, 0.0592], ["C", 0.5, 0.6667, 0.0592], ["C", 0.5, 0.1667, 0.0592], ["C", 0.6667, 0.5, 0.0592], ["C", 0.8333, 0.8333, 0.0592], ["C", 0.6667, 1.0, 0.0592], ["C", 0.8333, 0.3333, 0.0592], ["C", 0.0, 0.6667, 0.0592], ["C", 0.0, 0.1667, 0.0592], ["Si", 0.1667, 0.5, 0.0949], ["Si", 0.3333, 0.8333, 0.0949], ["Si", 0.1667, 1.0, 0.0949], ["Si", 0.3333, 0.3333, 0.0949], ["Si", 0.5, 0.6667, 0.0949], ["Si", 0.5, 0.1667, 0.0949], ["Si", 0.6667, 0.5, 0.0949], ["Si", 0.8333, 0.8333, 0.0949], ["Si", 0.6667, 1.0, 0.0949], ["Si", 0.8333, 0.3333, 0.0949], ["Si", 0.0, 0.6667, 0.0949], ["Si", 0.0, 0.1667, 0.0949], ["C", 0.1667, 0.6667, 0.1068], ["C", 0.3333, 0.0, 0.1068], ["C", 0.1667, 0.1667, 0.1068], ["C", 0.3333, 0.5, 0.1068], ["C", 0.5, 0.8333, 0.1068], ["C", 0.5, 0.3333, 0.1068], ["C", 0.6667, 0.6667, 0.1068], ["C", 0.8333, 0.0, 0.1068], ["C", 0.6667, 0.1667, 0.1068], ["C", 0.8333, 0.5, 0.1068], ["C", 0.0, 0.8333, 0.1068], ["C", 0.0, 0.3333, 0.1068], ["Si", 0.1667, 0.6667, 0.1424], ["Si", 0.3333, 0.0, 0.1424], ["Si", 0.1667, 0.1667, 0.1424], ["Si", 0.3333, 0.5, 0.1424], ["Si", 0.5, 0.8333, 0.1424], ["Si", 0.5, 0.3333, 0.1424], ["Si", 0.6667, 0.6667, 0.1424], ["Si", 0.8333, 0.0, 0.1424], ["Si", 0.6667, 0.1667, 0.1424], ["Si", 0.8333, 0.5, 0.1424], ["Si", 0.0, 0.8333, 0.1424], ["Si", 0.0, 0.3333, 0.1424], ["C", 1.0, 0.5, 0.1542], ["C", 0.1667, 0.8333, 0.1542], ["C", 0.0, 0.0, 0.1542], ["C", 0.1667, 0.3333, 0.1542], ["C", 0.3333, 0.6667, 0.1542], ["C", 0.3333, 0.1667, 0.1542], ["C", 0.5, 0.5, 0.1542], ["C", 0.6667, 0.8333, 0.1542], ["C", 0.5, 1.0, 0.1542], ["C", 0.6667, 0.3333, 0.1542], ["C", 0.8333, 0.6667, 0.1542], ["C", 0.8333, 0.1667, 0.1542], ["Si", 1.0, 0.5, 0.1899], ["Si", 0.1667, 0.8333, 0.1899], ["Si", 0.0, 0.0, 0.1899], ["Si", 0.1667, 0.3333, 0.1899], ["Si", 0.3333, 0.6667, 0.1899], ["Si", 0.3333, 0.1667, 0.1899], ["Si", 0.5, 0.5, 0.1899], ["Si", 0.6667, 0.8333, 0.1899], ["Si", 0.5, 1.0, 0.1899], ["Si", 0.6667, 0.3333, 0.1899], ["Si", 0.8333, 0.6667, 0.1899], ["Si", 0.8333, 0.1667, 0.1899], ["C", 0.1667, 0.6667, 0.2018], ["C", 0.3333, 0.0, 0.2018], ["C", 0.1667, 0.1667, 0.2018], ["C", 0.3333, 0.5, 0.2018], ["C", 0.5, 0.8333, 0.2018], ["C", 0.5, 0.3333, 0.2018], ["C", 0.6667, 0.6667, 0.2018], ["C", 0.8333, 0.0, 0.2018], ["C", 0.6667, 0.1667, 0.2018], ["C", 0.8333, 0.5, 0.2018], ["C", 0.0, 0.8333, 0.2018], ["C", 0.0, 0.3333, 0.2018], ["H", 0.1667, 0.6667, 0.2219], ["H", 0.3333, 0.0, 0.2219], ["H", 0.1667, 0.1667, 0.2219], ["H", 0.3333, 0.5, 0.2219], ["H", 0.5, 0.8333, 0.2219], ["H", 0.5, 0.3333, 0.2219], ["H", 0.6667, 0.6667, 0.2219], ["H", 0.8333, 0.0, 0.2219], ["H", 0.6667, 0.1667, 0.2219], ["H", 0.8333, 0.5, 0.2219], ["H", 0.0, 0.8333, 0.2219], ["H", 0.0, 0.3333, 0.2219], ["Ba", 0.9772, 0.1176, 0.8641], ["Ba", 0.744, 0.5471, 0.692], ["O", 0.22, 0.1817, 0.6678], ["O", 0.1614, 0.652, 0.8427], ["O", 0.344, 0.6719, 0.9684], ["Ba", 0.4042, 0.4306, 0.6502], ["Sc", 0.477, 0.6448, 0.5727], ["Ba", 0.6734, 0.6089, 0.7697], ["O", 0.67, 0.819, 0.9671], ["O", 0.9493, 0.5298, 0.6719], ["O", 0.7631, 0.8209, 0.7376], ["O", 0.5031, 0.0268, 0.9667], ["O", 0.945, 0.7562, 0.793], ["O", 0.1629, 0.8263, 0.5491], ["O", 0.2812, 0.8153, 0.6502], ["O", 0.6968, 0.3389, 0.5476], ["O", 0.6158, 0.7973, 0.5974], ["O", 0.1585, 0.9794, 0.6002], ["Ba", 0.2208, 0.6777, 0.689], ["Ba", 0.9207, 0.069, 0.7548], ["O", 0.8106, 0.1008, 0.8994], ["Ba", 0.0139, 0.23, 0.9342], ["Ba", 0.1871, 0.8587, 0.8223], ["O", 0.959, 0.4248, 0.903], ["O", 0.2636, 0.3061, 0.9061], ["Ba", 0.873, 0.828, 0.578], ["O", 0.696, 0.0799, 0.7632], ["Ba", 0.1539, 0.6549, 0.9367], ["O", 0.6617, 0.8261, 0.5485], ["O", 0.6619, 0.7932, 0.8091], ["O", 0.0923, 0.838, 0.912], ["O", 0.567, 0.3237, 0.664], ["Ba", 0.0071, 0.6981, 0.6344], ["Ba", 0.3355, 0.4087, 0.7304], ["O", 0.3516, 0.9069, 0.7845], ["O", 0.9517, 0.0684, 0.8028], ["O", 0.83, 0.7846, 0.6647], ["Ba", 0.5355, 0.1947, 0.76], ["Ba", 0.7134, 0.3241, 0.9493], ["O", 0.7366, 0.439, 0.867], ["O", 0.8678, 0.4819, 0.606], ["Ba", 0.4709, 0.3399, 0.8752], ["Ba", 0.3074, 0.2805, 0.7998], ["Ba", 0.6949, 0.051, 0.8108], ["Ba", 0.1851, 0.2415, 0.5792], ["Ba", 0.5856, 0.9264, 0.9297], ["Sc", 0.7762, 0.2722, 0.8855], ["Ba", 0.671, 0.0482, 0.5773], ["Ba", 0.145, 0.8842, 0.7538], ["Ba", 0.2242, 0.5072, 0.8797], ["O", 0.2331, 0.1497, 0.7483], ["Ba", 0.978, 0.6789, 0.8763], ["O", 0.4763, 0.1069, 0.5961], ["Ba", 0.9872, 0.5001, 0.564], ["O", 0.3346, 0.1685, 0.5493], ["O", 0.3898, 0.6719, 0.9119], ["O", 0.7788, 0.6037, 0.97], ["O", 0.744, 0.0444, 0.6551], ["O", 0.3887, 0.5218, 0.7739], ["Ba", 0.3028, 0.0637, 0.9318], ["Sc", 0.3108, 0.0, 0.5704], ["Ba", 0.6835, 0.8503, 0.6944], ["O", 0.0134, 0.0268, 0.9679], ["O", 0.9764, 0.4846, 0.9688], ["O", 0.3377, 0.669, 0.5496], ["Ba", 0.4168, 0.5094, 0.944], ["O", 0.8578, 0.1975, 0.5474], ["O", 0.3233, 0.4068, 0.8407], ["O", 0.5881, 0.2094, 0.9071], ["O", 0.44, 0.6243, 0.684], ["O", 0.5819, 0.3424, 0.7978], ["O", 0.1564, 0.3705, 0.5464], ["O", 0.3779, 0.2246, 0.9694], ["Ba", 0.8151, 0.4379, 0.8245], ["O", 0.3933, 0.4877, 0.6008], ["Ba", 0.3822, 0.6336, 0.8172], ["Ba", 0.3804, 0.1445, 0.6989], ["O", 0.1866, 0.3588, 0.9693], ["O", 0.0097, 0.0185, 0.5485], ["O", 0.3273, 0.892, 0.7221], ["Ba", 0.4796, 0.8325, 0.7533], ["Ba", 0.3448, 0.0623, 0.6354], ["Ba", 0.5981, 0.3918, 0.5835], ["O", 0.9652, 0.8821, 0.8472], ["O", 0.8168, 0.1681, 0.9681], ["O", 0.8414, 0.6454, 0.5479], ["O", 0.5559, 0.3951, 0.7285], ["Ba", 0.5218, 0.8124, 0.6375], ["O", 0.8169, 0.2262, 0.8485], ["Sc", 0.8754, 0.8644, 0.814], ["O", 0.1558, 0.8429, 0.9673], ["Ba", 0.7797, 0.3029, 0.6461], ["Ba", 0.8981, 0.815, 0.9414], ["Ba", 0.9699, 0.0306, 0.6479], ["O", 0.4741, 0.9945, 0.5477], ["O", 0.5043, 0.5074, 0.549]]}, "structure_after_r2scan": {"lattice_angstrom": [[9.228, 5.328, 0.0], [-9.228, 5.328, 0.0], [0.0, 0.0, 53.043]], "sites_fractional": [["Si", 0.0012, 0.5, 0.5067], ["Si", 0.163, 0.8326, 0.5179], ["Si", 0.0012, 0.0043, 0.5178], ["Si", 0.168, 0.341, 0.5168], ["Si", 0.338, 0.6665, 0.5186], ["Si", 0.3335, 0.1674, 0.5178], ["Si", 0.5021, 0.4992, 0.5176], ["Si", 0.6665, 0.831, 0.5175], ["Si", 0.4947, 0.997, 0.517], ["Si", 0.6682, 0.3278, 0.5172], ["Si", 0.8339, 0.6627, 0.5174], ["Si", 0.8338, 0.1669, 0.5173], ["C", 0.1701, 0.6682, 0.5056], ["C", 0.3293, 0.999, 0.5052], ["C", 0.1685, 0.1711, 0.5057], ["C", 0.3369, 0.5022, 0.505], ["C", 0.4997, 0.8327, 0.5054], ["C", 0.5019, 0.3322, 0.5059], ["C", 0.6683, 0.6649, 0.5053], ["C", 0.8332, 0.9999, 0.5055], ["C", 0.6649, 0.1623, 0.505], ["C", 0.8322, 0.4974, 0.5039], ["C", 0.9986, 0.8334, 0.5057], ["C", 0.9992, 0.332, 0.5034], ["Si", 0.1691, 0.6685, 0.4687], ["Si", 0.3322, 0.0003, 0.4697], ["Si", 0.1676, 0.1676, 0.4699], ["Si", 0.335, 0.5007, 0.4696], ["Si", 0.5004, 0.833, 0.4698], ["Si", 0.4998, 0.3326, 0.4699], ["Si", 0.667, 0.6668, 0.4697], ["Si", 0.8325, 0.9994, 0.4698], ["Si", 0.6656, 0.1648, 0.4696], ["Si", 0.8315, 0.4993, 0.4682], ["Si", 0.9996, 0.8341, 0.4699], ["Si", 0.9994, 0.3315, 0.468], ["C", 0.1667, 0.5, 0.4574], ["C", 0.3333, 0.8333, 0.4574], ["C", 0.1667, 1.0, 0.4574], ["C", 0.3333, 0.3333, 0.4574], ["C", 0.5, 0.6667, 0.4574], ["C", 0.5, 0.1667, 0.4574], ["C", 0.6667, 0.5, 0.4574], ["C", 0.8333, 0.8333, 0.4574], ["C", 0.6667, 1.0, 0.4574], ["C", 0.8333, 0.3333, 0.4574], ["C", 0.0, 0.6667, 0.4574], ["C", 0.0, 0.1667, 0.4574], ["Si", 0.1667, 0.5, 0.4217], ["Si", 0.3333, 0.8333, 0.4217], ["Si", 0.1667, 1.0, 0.4217], ["Si", 0.3333, 0.3333, 0.4217], ["Si", 0.5, 0.6667, 0.4217], ["Si", 0.5, 0.1667, 0.4217], ["Si", 0.6667, 0.5, 0.4217], ["Si", 0.8333, 0.8333, 0.4217], ["Si", 0.6667, 1.0, 0.4217], ["Si", 0.8333, 0.3333, 0.4217], ["Si", 0.0, 0.6667, 0.4217], ["Si", 0.0, 0.1667, 0.4217], ["C", 0.1667, 0.6667, 0.4098], ["C", 0.3333, 0.0, 0.4098], ["C", 0.1667, 0.1667, 0.4098], ["C", 0.3333, 0.5, 0.4098], ["C", 0.5, 0.8333, 0.4098], ["C", 0.5, 0.3333, 0.4098], ["C", 0.6667, 0.6667, 0.4098], ["C", 0.8333, 0.0, 0.4098], ["C", 0.6667, 0.1667, 0.4098], ["C", 0.8333, 0.5, 0.4098], ["C", 0.0, 0.8333, 0.4098], ["C", 0.0, 0.3333, 0.4098], ["Si", 0.1667, 0.6667, 0.3742], ["Si", 0.3333, 0.0, 0.3742], ["Si", 0.1667, 0.1667, 0.3742], ["Si", 0.3333, 0.5, 0.3742], ["Si", 0.5, 0.8333, 0.3742], ["Si", 0.5, 0.3333, 0.3742], ["Si", 0.6667, 0.6667, 0.3742], ["Si", 0.8333, 0.0, 0.3742], ["Si", 0.6667, 0.1667, 0.3742], ["Si", 0.8333, 0.5, 0.3742], ["Si", 0.0, 0.8333, 0.3742], ["Si", 0.0, 0.3333, 0.3742], ["C", 1.0, 0.5, 0.3625], ["C", 0.1667, 0.8333, 0.3625], ["C", 0.0, 0.0, 0.3625], ["C", 0.1667, 0.3333, 0.3625], ["C", 0.3333, 0.6667, 0.3625], ["C", 0.3333, 0.1667, 0.3625], ["C", 0.5, 0.5, 0.3625], ["C", 0.6667, 0.8333, 0.3625], ["C", 0.5, 1.0, 0.3625], ["C", 0.6667, 0.3333, 0.3625], ["C", 0.8333, 0.6667, 0.3625], ["C", 0.8333, 0.1667, 0.3625], ["Si", 1.0, 0.5, 0.3268], ["Si", 0.1667, 0.8333, 0.3268], ["Si", 0.0, 0.0, 0.3268], ["Si", 0.1667, 0.3333, 0.3268], ["Si", 0.3333, 0.6667, 0.3268], ["Si", 0.3333, 0.1667, 0.3268], ["Si", 0.5, 0.5, 0.3268], ["Si", 0.6667, 0.8333, 0.3268], ["Si", 0.5, 1.0, 0.3268], ["Si", 0.6667, 0.3333, 0.3268], ["Si", 0.8333, 0.6667, 0.3268], ["Si", 0.8333, 0.1667, 0.3268], ["C", 0.1667, 0.6667, 0.3149], ["C", 0.3333, 0.0, 0.3149], ["C", 0.1667, 0.1667, 0.3149], ["C", 0.3333, 0.5, 0.3149], ["C", 0.5, 0.8333, 0.3149], ["C", 0.5, 0.3333, 0.3149], ["C", 0.6667, 0.6667, 0.3149], ["C", 0.8333, 0.0, 0.3149], ["C", 0.6667, 0.1667, 0.3149], ["C", 0.8333, 0.5, 0.3149], ["C", 0.0, 0.8333, 0.3149], ["C", 0.0, 0.3333, 0.3149], ["H", 0.1667, 0.6667, 0.2947], ["H", 0.3333, 0.0, 0.2947], ["H", 0.1667, 0.1667, 0.2947], ["H", 0.3333, 0.5, 0.2947], ["H", 0.5, 0.8333, 0.2947], ["H", 0.5, 0.3333, 0.2947], ["H", 0.6667, 0.6667, 0.2947], ["H", 0.8333, 0.0, 0.2947], ["H", 0.6667, 0.1667, 0.2947], ["H", 0.8333, 0.5, 0.2947], ["H", 0.0, 0.8333, 0.2947], ["H", 0.0, 0.3333, 0.2947], ["Si", 0.9985, 0.4955, 0.999], ["Si", 0.1621, 0.8324, 0.9977], ["Si", 0.0027, 0.0035, 0.9982], ["Si", 0.1666, 0.3346, 0.999], ["Si", 0.3375, 0.6726, 0.9985], ["Si", 0.3364, 0.1734, 0.9987], ["Si", 0.5009, 0.5036, 0.0085], ["Si", 0.6681, 0.835, 0.9975], ["Si", 0.4957, 0.0017, 0.9972], ["Si", 0.6688, 0.3347, 0.0092], ["Si", 0.8213, 0.6528, 0.999], ["Si", 0.8345, 0.1658, 0.9984], ["C", 0.1664, 0.6664, 0.0105], ["C", 0.3309, 0.0019, 0.0104], ["C", 0.169, 0.1691, 0.0113], ["C", 0.3331, 0.5021, 0.012], ["C", 0.5029, 0.8386, 0.0105], ["C", 0.5013, 0.3356, 0.0136], ["C", 0.667, 0.6696, 0.0124], ["C", 0.8339, 0.0002, 0.0108], ["C", 0.6652, 0.1654, 0.0113], ["C", 0.8359, 0.4999, 0.0133], ["C", 0.9928, 0.8284, 0.0099], ["C", 0.9996, 0.3315, 0.0116], ["Si", 0.1671, 0.6671, 0.0464], ["Si", 0.3316, 0.999, 0.0463], ["Si", 0.1659, 0.1658, 0.0467], ["Si", 0.3324, 0.5007, 0.048], ["Si", 0.5003, 0.835, 0.0463], ["Si", 0.499, 0.3326, 0.0495], ["Si", 0.6677, 0.6691, 0.0482], ["Si", 0.8338, 0.0003, 0.0464], ["Si", 0.6667, 0.1651, 0.0478], ["Si", 0.8356, 0.5012, 0.0486], ["Si", 0.9985, 0.8324, 0.0462], ["Si", 0.0001, 0.3322, 0.0469], ["C", 0.1667, 0.5, 0.0592], ["C", 0.3333, 0.8333, 0.0592], ["C", 0.1667, 1.0, 0.0592], ["C", 0.3333, 0.3333, 0.0592], ["C", 0.5, 0.6667, 0.0592], ["C", 0.5, 0.1667, 0.0592], ["C", 0.6667, 0.5, 0.0592], ["C", 0.8333, 0.8333, 0.0592], ["C", 0.6667, 1.0, 0.0592], ["C", 0.8333, 0.3333, 0.0592], ["C", 0.0, 0.6667, 0.0592], ["C", 0.0, 0.1667, 0.0592], ["Si", 0.1667, 0.5, 0.0949], ["Si", 0.3333, 0.8333, 0.0949], ["Si", 0.1667, 1.0, 0.0949], ["Si", 0.3333, 0.3333, 0.0949], ["Si", 0.5, 0.6667, 0.0949], ["Si", 0.5, 0.1667, 0.0949], ["Si", 0.6667, 0.5, 0.0949], ["Si", 0.8333, 0.8333, 0.0949], ["Si", 0.6667, 1.0, 0.0949], ["Si", 0.8333, 0.3333, 0.0949], ["Si", 0.0, 0.6667, 0.0949], ["Si", 0.0, 0.1667, 0.0949], ["C", 0.1667, 0.6667, 0.1068], ["C", 0.3333, 0.0, 0.1068], ["C", 0.1667, 0.1667, 0.1068], ["C", 0.3333, 0.5, 0.1068], ["C", 0.5, 0.8333, 0.1068], ["C", 0.5, 0.3333, 0.1068], ["C", 0.6667, 0.6667, 0.1068], ["C", 0.8333, 0.0, 0.1068], ["C", 0.6667, 0.1667, 0.1068], ["C", 0.8333, 0.5, 0.1068], ["C", 0.0, 0.8333, 0.1068], ["C", 0.0, 0.3333, 0.1068], ["Si", 0.1667, 0.6667, 0.1424], ["Si", 0.3333, 0.0, 0.1424], ["Si", 0.1667, 0.1667, 0.1424], ["Si", 0.3333, 0.5, 0.1424], ["Si", 0.5, 0.8333, 0.1424], ["Si", 0.5, 0.3333, 0.1424], ["Si", 0.6667, 0.6667, 0.1424], ["Si", 0.8333, 0.0, 0.1424], ["Si", 0.6667, 0.1667, 0.1424], ["Si", 0.8333, 0.5, 0.1424], ["Si", 0.0, 0.8333, 0.1424], ["Si", 0.0, 0.3333, 0.1424], ["C", 1.0, 0.5, 0.1542], ["C", 0.1667, 0.8333, 0.1542], ["C", 0.0, 0.0, 0.1542], ["C", 0.1667, 0.3333, 0.1542], ["C", 0.3333, 0.6667, 0.1542], ["C", 0.3333, 0.1667, 0.1542], ["C", 0.5, 0.5, 0.1542], ["C", 0.6667, 0.8333, 0.1542], ["C", 0.5, 1.0, 0.1542], ["C", 0.6667, 0.3333, 0.1542], ["C", 0.8333, 0.6667, 0.1542], ["C", 0.8333, 0.1667, 0.1542], ["Si", 1.0, 0.5, 0.1899], ["Si", 0.1667, 0.8333, 0.1899], ["Si", 0.0, 0.0, 0.1899], ["Si", 0.1667, 0.3333, 0.1899], ["Si", 0.3333, 0.6667, 0.1899], ["Si", 0.3333, 0.1667, 0.1899], ["Si", 0.5, 0.5, 0.1899], ["Si", 0.6667, 0.8333, 0.1899], ["Si", 0.5, 1.0, 0.1899], ["Si", 0.6667, 0.3333, 0.1899], ["Si", 0.8333, 0.6667, 0.1899], ["Si", 0.8333, 0.1667, 0.1899], ["C", 0.1667, 0.6667, 0.2018], ["C", 0.3333, 0.0, 0.2018], ["C", 0.1667, 0.1667, 0.2018], ["C", 0.3333, 0.5, 0.2018], ["C", 0.5, 0.8333, 0.2018], ["C", 0.5, 0.3333, 0.2018], ["C", 0.6667, 0.6667, 0.2018], ["C", 0.8333, 0.0, 0.2018], ["C", 0.6667, 0.1667, 0.2018], ["C", 0.8333, 0.5, 0.2018], ["C", 0.0, 0.8333, 0.2018], ["C", 0.0, 0.3333, 0.2018], ["H", 0.1667, 0.6667, 0.2219], ["H", 0.3333, 0.0, 0.2219], ["H", 0.1667, 0.1667, 0.2219], ["H", 0.3333, 0.5, 0.2219], ["H", 0.5, 0.8333, 0.2219], ["H", 0.5, 0.3333, 0.2219], ["H", 0.6667, 0.6667, 0.2219], ["H", 0.8333, 0.0, 0.2219], ["H", 0.6667, 0.1667, 0.2219], ["H", 0.8333, 0.5, 0.2219], ["H", 0.0, 0.8333, 0.2219], ["H", 0.0, 0.3333, 0.2219], ["Ba", 0.9818, 0.086, 0.8608], ["Ba", 0.7126, 0.4732, 0.6936], ["O", 0.1842, 0.106, 0.6671], ["O", 0.1627, 0.6082, 0.8434], ["O", 0.351, 0.6713, 0.9684], ["Ba", 0.3683, 0.3567, 0.6515], ["Sc", 0.4854, 0.6432, 0.5707], ["Ba", 0.6462, 0.5498, 0.7724], ["O", 0.6743, 0.8169, 0.9674], ["O", 0.9161, 0.4524, 0.6725], ["O", 0.6972, 0.7611, 0.7402], ["O", 0.5025, 0.0223, 0.9669], ["O", 0.93, 0.7097, 0.7928], ["O", 0.1605, 0.8239, 0.5486], ["O", 0.2418, 0.739, 0.6483], ["O", 0.6912, 0.3317, 0.5473], ["O", 0.6252, 0.793, 0.5974], ["O", 0.1512, 0.9698, 0.5985], ["Ba", 0.1935, 0.6094, 0.6882], ["Ba", 0.8885, 0.0003, 0.757], ["O", 0.821, 0.0713, 0.8989], ["Ba", 0.0142, 0.2051, 0.935], ["Ba", 0.1802, 0.8162, 0.8245], ["O", 0.9549, 0.3936, 0.904], ["O", 0.2877, 0.2894, 0.9089], ["Ba", 0.8824, 0.8221, 0.577], ["O", 0.6793, 0.0301, 0.7672], ["Ba", 0.1551, 0.637, 0.9381], ["O", 0.6595, 0.8192, 0.5481], ["O", 0.6434, 0.7339, 0.8115], ["O", 0.0873, 0.8116, 0.9118], ["O", 0.5296, 0.2547, 0.6669], ["Ba", 0.9659, 0.6199, 0.6364], ["Ba", 0.3217, 0.36, 0.7314], ["O", 0.3304, 0.8754, 0.7848], ["O", 0.9299, 0.0137, 0.8053], ["O", 0.7984, 0.7105, 0.6659], ["Ba", 0.5166, 0.1409, 0.7624], ["Ba", 0.7122, 0.3078, 0.9494], ["O", 0.7269, 0.3957, 0.8684], ["O", 0.8379, 0.4089, 0.607], ["Ba", 0.4581, 0.2784, 0.8767], ["Ba", 0.2783, 0.2168, 0.8002], ["Ba", 0.6712, 0.9919, 0.8142], ["Ba", 0.1793, 0.232, 0.5786], ["Ba", 0.58, 0.9082, 0.9306], ["Sc", 0.7753, 0.2312, 0.8864], ["Ba", 0.6665, 0.0378, 0.5777], ["Ba", 0.1272, 0.8263, 0.7548], ["Ba", 0.2198, 0.4655, 0.883], ["O", 0.2079, 0.0901, 0.7461], ["Ba", 0.9698, 0.6348, 0.8783], ["O", 0.4653, 0.0854, 0.5975], ["Ba", 0.9626, 0.4626, 0.5638], ["O", 0.3346, 0.1651, 0.5494], ["O", 0.3873, 0.6448, 0.9125], ["O", 0.7735, 0.5981, 0.97], ["O", 0.7112, 0.9726, 0.658], ["O", 0.3606, 0.463, 0.7761], ["Ba", 0.2999, 0.0434, 0.9349], ["Sc", 0.3086, 0.9915, 0.5694], ["Ba", 0.6403, 0.7757, 0.6938], ["O", 0.0163, 0.0178, 0.9678], ["O", 0.9697, 0.48, 0.9692], ["O", 0.3428, 0.667, 0.5494], ["Ba", 0.4239, 0.4945, 0.9462], ["O", 0.8529, 0.1902, 0.5474], ["O", 0.282, 0.3247, 0.8425], ["O", 0.5882, 0.1645, 0.9078], ["O", 0.3995, 0.54, 0.6855], ["O", 0.5586, 0.2936, 0.7997], ["O", 0.1549, 0.3651, 0.5464], ["O", 0.3779, 0.2226, 0.9697], ["Ba", 0.7998, 0.3905, 0.8258], ["O", 0.3998, 0.4897, 0.6023], ["Ba", 0.3625, 0.5656, 0.8208], ["Ba", 0.3369, 0.0717, 0.7004], ["O", 0.1825, 0.3565, 0.9691], ["O", 0.008, 0.0163, 0.5482], ["O", 0.3041, 0.8213, 0.722], ["Ba", 0.4609, 0.7765, 0.756], ["Ba", 0.3096, 0.9961, 0.6347], ["Ba", 0.5804, 0.3676, 0.5831], ["O", 0.9633, 0.8349, 0.8472], ["O", 0.8205, 0.1637, 0.9681], ["O", 0.8383, 0.6372, 0.5475], ["O", 0.5417, 0.3474, 0.7322], ["Ba", 0.4827, 0.7278, 0.634], ["O", 0.805, 0.1832, 0.8484], ["Sc", 0.8586, 0.8094, 0.8155], ["O", 0.1548, 0.8328, 0.9674], ["Ba", 0.7336, 0.2232, 0.6463], ["Ba", 0.8965, 0.8044, 0.9412], ["Ba", 0.9278, 0.9558, 0.6474], ["O", 0.4752, 0.993, 0.5475], ["O", 0.5018, 0.499, 0.5486]]}, "definitions": "The barrier for holes is the channel's valence edge less the insulator's, and that for electrons is the insulator's conduction edge less the channel's. By our own rule, the glass's valence edge passes over one filled level for every 20 anions, which in oxides usually puts it 0.2 to 0.7 eV under the highest, and with nitrogen can put it further. Its conduction edge passes over up to as many empty levels that are spread over fewer than ten atoms.", "run_times": ["r²SCAN and HSE06 on the channel's crystal (8 atoms): 8 s on 16 vCPUs (Intel Xeon).", "melt, quench and vibrations of the glass with PET-MAD, 6 runs (90 atoms): 1,716 to 1,867 s each on 4 vCPUs (AMD EPYC).", "r²SCAN relaxation of the glass in the DFT code, 6 runs (90 atoms): 319 to 1,133 s each on 16 vCPUs (AMD EPYC, Intel Xeon).", "levels of the glass in the DFT code, once with HSE06 and twice with dielectric-dependent PBE0, 6 runs (90 atoms): 397 to 1,389 s each on 16 vCPUs (AMD EPYC, Intel Xeon).", "melt and quench of the insulator on the channel with PET-MAD, 10 runs (264 atoms): 833 to 2,689 s each on 16 vCPUs (AMD EPYC, Intel Xeon).", "r²SCAN relaxation of the stack in the DFT code, 10 runs (360 atoms): 315 to 675 s each on 16 vCPUs (AMD EPYC, Intel Xeon)."]}